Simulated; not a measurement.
{"formula": "LiMgCoF6", "space_group": "P4_2nm", "property": "band gap", "method": {"name": "HSE06, without phonons or spin–orbit coupling", "program": "dft", "known_error": "In our tests on 44 magnetic insulators of 3d metals, HSE06 missed the measured gap, mostly an edge of absorption, by 0.7 eV on average, and was usually too wide."}, "notes": ["Whether the gap is direct is judged in the zone of the magnetic cell, which is twice as large as the crystal's primitive cell and folds its bands.", "Excitations within a partly filled d shell can absorb light far below this gap.", "The remaining notes are on the crystal's structure and ground state.", "r²SCAN+U can choose the wrong magnetic order, or give one to a crystal that really has none."], "structure": {"cell": {"a": 4.579, "c": 9.088}, "sites": [["Li", "2a", 0, 0, 0], ["Mg", "2a", 0, 0, 0.338], ["Co", "2a", 0, 0, 0.6708], ["F", "4c", 0.1946, 0.1946, 0.5083], ["F", "4c", 0.198, 0.198, 0.8311], ["F", "4c", 0.2097, 0.2097, 0.1746]], "relaxed_in": "r²SCAN+U (U = 2.3 eV on Co)", "starting_structure": "a calculated one from the Alexandria database"}, "values": {"band_gap_eV": 4.29, "gap_type": "direct", "least_direct_gap_eV": 4.29, "sizes_of_the_largest_moments_within_atomic_spheres_μB": {"Co": 3.21, "F": 0.12}}, "ground_state": {"method": "r²SCAN+U", "program": "dft", "energy_above_hull_meV_per_atom": 5, "band_gap_eV": 2.65, "magnetic_order": "antiferromagnetic"}, "run_times": {"this_property": ["HSE06 single point with band energies (36 atoms, 45 k-points, bands at 7 k-points, spin-polarised): 2.6 min on 32 vCPUs (Intel Xeon)."]}}